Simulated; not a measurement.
{"formula": "Mg2Rh", "space_group": "I4/mmm", "property": "surface energy and work function", "of": {"face": "(1 0 1)", "termination": "Mg, with Rh at 1.08 Å beneath it as cut"}, "method": {"name": "r²SCAN on a slab", "program": "dft", "known_error": "In our r²SCAN tests, work functions were 0.2 eV too low on average and up to 0.7 (37 faces of 16 crystals), and five elements' mean surface energies within 21% of measurement; compounds' are untested."}, "notes": ["The surface stress is rough: in our test on one face of a metal, it went from 0.8 to 1.9 N/m with the mesh and the thickness.", "The cut breaks 30.0 Mg–Mg (2.87 to 3.18 Å) and 24.0 Mg–Rh (2.67 Å) bonds per nm², for the two new faces together.", "The slab is bare and stoichiometric. A learned potential (PET-OMat) chose its cut and starting positions, from which r²SCAN relaxed it. A reconstruction may have been missed, and no other thickness was tried."], "structure": {"cell": {"a": 3.184, "c": 9.988}, "sites": [["Mg", "4e", 0, 0, 0.3563], ["Rh", "2a", 0, 0, 0]], "relaxed_in": "r²SCAN", "starting_structure": "a calculated one from the Materials Project", "slab": {"atoms": 15, "thickness_A": 15.2, "surface_cell": {"a": 3.18, "b": 5.48, "gamma": 106.9}}}, "values": {"surface_energy_J_per_m2": 1.55, "work_function_eV": 3.2, "tensile_surface_stress_averaged_over_directions_N_per_m": 1.4, "outer_atoms_move_out_from_slab_middle_A": {"Mg": 0.22}}, "ground_state": {"method": "r²SCAN", "program": "dft", "energy_above_hull_meV_per_atom": 0, "magnetic_order": "none"}, "notes_on_the_results": {"notes": ["Another cut of this face gives 1.5 J/m²."]}, "run_times": {"this_property": ["The learned potential PET-OMat, first guess at the structure, which DFT may not use (3 atoms): 7 s on 4 vCPUs (Intel Xeon).", "The learned potential PET-OMat, screening and relaxations of candidate slabs, 3 runs (at most 112 atoms): from 37 s (1 face) to 52 s (12 faces) on 16 vCPUs (Intel Xeon), summing to 2.2 min.", "r²SCAN relaxation in a fixed cell (9 atoms, 144 k-points, cell with vacuum, 5 steps): 20 s on 4 vCPUs (AMD EPYC).", "r²SCAN relaxation in a fixed cell, 3 runs (cell with vacuum, 4 steps): from 18 s (15 atoms, 84 k-points) to 62 s (30 atoms, 48 k-points) on 16 vCPUs (AMD EPYC), summing to 1.8 min.", "r²SCAN single point, 5 runs: from 20 s (9 atoms, 289 k-points, cell with vacuum) to 36 s (6 atoms, 2,244 k-points) on 4 vCPUs (AMD EPYC), summing to 2.5 min.", "r²SCAN single point, 3 runs (cell with vacuum): from 28 s (15 atoms, 170 k-points) to 60 s (30 atoms, 102 k-points) on 16 vCPUs (AMD EPYC), summing to 2.1 min.", "Together these used 1.8 vCPU-hours.", "These runs were for 4 cuts of its faces together."]}}